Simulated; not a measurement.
{"molecule": "AlMe2(NHtBu)", "what": "The cross section and rate for the ionisation of (tert-butylamido)dimethylaluminium by electrons, with its polarisability, in the gas", "formula": "C6H16AlN", "ligands": {"Me": "methyl", "NHtBu": "tert-butylamido"}, "about": "Each species is calculated as one molecule in vacuum, in its lowest form found. Molecules are chosen to fill series, and some have never been made.", "series": ["The ions of MMe2(NHtBu), in the gas", "The ions of Al(NHtBu)X2, in the gas", "The ions of AlMe2X, in the gas"], "method": {"structure": "The lowest form found of the neutral, a singlet, from starts that the learned potential OrbMol-v2 proposed. It was relaxed in ωB97X-D3(BJ), in PySCF.", "cross_section": "The binary-encounter-Bethe (BEB) model of Kim and Rudd (Phys. Rev. A 50, 3954), a formula with no fitted constant, on the binding and kinetic energies of Hartree–Fock orbitals from PySCF 2.15.1. Those are in def2-TZVP. The level with the largest share (99%) of the orbital that ωB97X-D3(BJ)'s ion lacks is moved to ωB97M-V's vertical ionisation energy, as is any that lies above that, and the others keep Hartree–Fock's energies, which are often too deep. The rates depend strongly on those levels, so they're rougher than the peak. It's the total over all the ions that a collision gives, but leaves out excitation followed by autoionisation. Orbitals of like energies are listed together. Atoms beyond Ne have that basis uncontracted, and SBKJC core potentials, after Huo and Kim (Chem. Phys. Lett. 319, 576). Ionisation from those cores is left out.", "on_G₀W₀'s_levels": "The same sum, on ωB97X-D3(BJ)'s orbitals in that basis, with their binding energies from PySCF's G₀W₀ (density-fitted, by analytic continuation), and with no level moved. Each estimates a band of the photoelectron spectrum, without spin–orbit coupling, though beyond about 20 eV a real band often breaks up into satellites. Levels that DFT puts deeper than 40 eV only keep DFT's energies, and are marked so. A level's make-up is Löwdin's, in the free atoms' orbitals.", "dipole_and_polarisability": "ωB97M-V without its VV10 term, in PySCF, with all electrons in x2c-TZVPPall and diffuse functions. The polarisability is the electronic part alone, from the dipole in small static fields."}, "checks_against_measurements": ["On 13 measured peak cross sections of main-group molecules (etchants, CO2 and halides of Si, Ga, Ge and Sn), BEB on Hartree–Fock's levels is off by a mean of 1.54 Å² (20.6%), and it misses the limits that were set beforehand (20% in values, 50% in their differences, and 85% of those with the right sign). Its mean signed error is -9.8%, and its largest is 3.71 Å². Its differences between related molecules are 38% off, and 10 of the 11 that are clearly not zero have the right sign. On those 13, BEB on G₀W₀'s levels is off by 22.7%, and misses the limits too. On 7 more (alcohols, oxides of nitrogen and C2H2), which are too few to judge, the two are off by 12.5% and 20.6%, or 16.1% and 19.5% with a rough value for SiMe4.", "The rates, and the cross sections away from the peak, aren't checked.", "On 240 measured photoelectron bands up to 20 eV, of 50 small closed-shell molecules with no metal (matched in order), G₀W₀ is off by a mean of 0.24 eV (1.6%) and at most 1.0 eV, which passes the limit of 3% that was set beforehand. On 58 measured first bands of closed shells, many with heavy atoms, G₀W₀ is off by a mean of 0.15 eV (1.3%) and at most 0.5 eV, which passes the limit of 3% that was set beforehand. Radicals' aren't checked.", "On 16 measured polarisabilities (of hydrides, halides, three metallocenes and OsO4), ωB97M-V is off by a mean of 0.31 Å³ (3.6%), which passes the limit of 6% that was set beforehand, as do its trends. It had no case like this one, so this counts as unchecked."], "vertical_ionisation_energy_eV": {"ωB97M-V": 8.53, "PBE0-D3(BJ)": 8.34, "r²SCAN-D4": 8.29, "B2GP-PLYP-D3(BJ)": 8.53, "CCSD(T)": 8.64}, "Hartree–Fock_orbitals_[binding_eV,kinetic_eV,electrons]": [[9.8, 40.1, 2, "moved to the ionisation energy"], [10.6, 27.7, 2], [11.8, 33.8, 2], [12.6, 32.4, 2], [12.9, 33.2, 2], [13.8, 32.1, 2], [13.9, 28.5, 4], [14.3, 25.2, 6], [14.7, 25.7, 4], [15.3, 26.8, 2], [16.4, 26.3, 2], [16.8, 28.0, 2], [17.2, 29.3, 2], [20.2, 37.1, 2], [24.6, 32.1, 4], [25.2, 34.4, 4], [27.6, 41.4, 2], [31.7, 42.8, 2], [305.0, 435.9, 12], [422.1, 601.9, 2]], "BEB_cross_section_Å²": {"10 eV": 0.249, "12 eV": 0.782, "15 eV": 2.54, "20 eV": 7.55, "30 eV": 14.7, "50 eV": 20.6, "70 eV": 21.8, "100 eV": 21.1, "200 eV": 16.6, "500 eV": 9.63, "1000 eV": 5.81}, "its_peak": {"eV": 73, "Å²": 21.8}, "BEB_rate_coefficient_for_Maxwellian_electrons_m³_per_s": {"kT = 2 eV": {"value": 5e-16, "with_the_methods'_highest_and_lowest_ionisation_energies": [4.8e-16, 5.5e-16]}, "kT = 3 eV": {"value": 4e-15, "with_the_methods'_highest_and_lowest_ionisation_energies": [3.9e-15, 4.2e-15]}, "kT = 5 eV": {"value": 2.7e-14, "with_the_methods'_highest_and_lowest_ionisation_energies": [2.7e-14, 2.8e-14]}, "kT = 10 eV": {"value": 1.5e-13, "with_the_methods'_highest_and_lowest_ionisation_energies": [1.5e-13, 1.5e-13]}}, "on_G₀W₀'s_levels": {"G₀W₀_levels_[binding_eV,kinetic_eV,electrons,make-up]": [[8.8, 40.7, 2, "74% N 2p"], [10.0, 28.4, 2, "77% C 2p"], [10.9, 35.6, 2, "55% C 2p, 22% N 2p"], [11.9, 33.5, 4, "68% C 2p, 24% H 1s"], [13.0, 33.6, 2, "49% C 2p, 30% H 1s"], [13.1, 28.8, 4, "55% C 2p, 36% H 1s"], [13.6, 25.6, 6, "58% C 2p, 38% H 1s"], [13.9, 26.1, 4, "58% C 2p, 35% H 1s"], [14.4, 27.0, 2, "51% C 2p, 28% H 1s"], [15.4, 27.6, 4, "58% C 2p, 22% H 1s"], [16.0, 29.7, 2, "49% C 2p, 23% H 1s"], [18.3, 38.1, 2, "26% H 1s, 25% C 2p"], [21.7, 33.0, 4, "51% C 2s, 38% H 1s"], [22.3, 35.0, 4, "48% C 2s, 33% H 1s"], [23.9, 42.5, 2, "32% C 2s, 24% N 2s"], [27.1, 43.0, 2, "36% C 2s, 32% N 2s"], [279.1, 435.5, 12, "99% C 1s", "DFT's"], [391.0, 601.4, 2, "100% N 1s", "DFT's"]], "BEB_cross_section_Å²": {"10 eV": 0.18, "12 eV": 0.895, "15 eV": 3.4, "20 eV": 9.11, "30 eV": 17.0, "50 eV": 23.1, "70 eV": 24.2, "100 eV": 23.3, "200 eV": 18.1, "500 eV": 10.4, "1000 eV": 6.28}, "its_peak": {"eV": 70, "Å²": 24.2}, "BEB_rate_coefficient_for_Maxwellian_electrons_m³_per_s": {"kT = 2 eV": 5.9e-16, "kT = 3 eV": 4.8e-15, "kT = 5 eV": 3.2e-14, "kT = 10 eV": 1.7e-13}, "agreement": "Its first level, at 8.83 eV, is 3% above ωB97M-V's vertical ionisation energy. Its peak is 11% above that on Hartree–Fock's levels, and its rate at kT = 3 eV is 21% above theirs."}, "in_ωB97M-V": {"dipole_moment_D": 0.61, "mean_polarisability_Å³": 16.6}, "atoms_in_ωB97X-D3(BJ)_Å": "Al 0.000 0.000 0.000; C -1.478 -1.249 -0.280; H -2.182 -0.890 -1.050; H -2.070 -1.413 0.635; H -1.102 -2.232 -0.612; C 1.846 -0.531 -0.364; H 2.137 -1.399 0.254; H 2.579 0.270 -0.175; H 1.967 -0.848 -1.415; C -1.392 3.741 0.027; C -1.309 2.534 0.976; C -1.091 3.029 2.415; C -2.615 1.739 0.904; N -0.193 1.671 0.581; H -1.559 3.402 -1.008; H -2.212 4.421 0.310; H -0.451 4.315 0.048; H -1.906 3.697 2.740; H -1.039 2.176 3.109; H -0.144 3.589 2.492; H -3.468 2.370 1.199; H -2.799 1.375 -0.118; H -2.584 0.871 1.580; H 0.680 2.182 0.653", "run_times": ["ωB97X-D3(BJ) relaxations of a neutral species, with its vibrations, and its single points in four functionals and with spin–orbit coupling, and its ions at that structure, its Hartree–Fock orbitals and its dipole in small fields, in PySCF (24 atoms): 1,155 s on 8 vCPUs (Intel Xeon).", "ωB97X-D3(BJ) single points of a neutral and its cation, with the neutral's Hartree–Fock orbitals and G0W0 levels, in PySCF (24 atoms): 142 s on 8 vCPUs (Intel Xeon)."]}